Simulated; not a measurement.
{"formula": "TlCdTeCl", "space_group": "P3m1", "property": "effective masses", "method": {"name": "r²SCAN+rVV10 without spin–orbit coupling or phonons, as the bare bands' conductivity masses, averaged over each edge's carriers at 300 K", "program": "The DFT code and BoltzTraP2 26.3.1", "known_error": "Without spin–orbit coupling, masses in compounds of Tl, Pb, Bi, Po or At can be far off, and in our tests on two lead chalcogenides were about four times the measured ones or more."}, "notes": ["A carrier's mass is the harmonic mean over directions.", "The distance to the next band is the least at one k-point, among the states within 0.1 eV of the edge.", "Spin–orbit coupling on its heavy atoms can change the masses markedly.", "Coordinates of k are in the reciprocal axes of the conventional cell.", "The remaining notes are on the crystal's structure and ground state.", "Without spin–orbit coupling, the gap in r²SCAN+rVV10 of a halide of Tl or Pb is typically about 10% too narrow.", "With spin–orbit coupling a gap in r²SCAN+rVV10 is usually too narrow, so it needn't be nearer the real one than the gap without."], "structure": {"cell": {"a": 4.585, "c": 7.486}, "sites": [["Tl", "1a", 0, 0, 0], ["Cd", "1b", "1/3", "2/3", 0.4475], ["Te", "1c", "2/3", "1/3", 0.318], ["Cl", "1b", "1/3", "2/3", 0.7881]], "relaxed_in": "r²SCAN+rVV10", "starting_structure": "a calculated one from the Alexandria database"}, "values": {"electron_mass_mₑ": 0.23, "electron_masses_by_direction_mₑ": {"in the ab plane": 0.16, "along c": 1.6}, "electron_density_of_states_mass_mₑ": 0.32, "effective_density_of_conduction_states_at_300_K_per_cm3": 4.6e+18, "conduction_bottom_at": "A", "distance_to_the_next_conduction_band_eV": 2.04, "hole_mass_mₑ": 1.1, "hole_masses_by_direction_mₑ": {"in the ab plane": 1.3, "along c": 0.91}, "hole_density_of_states_mass_mₑ": 2.6, "effective_density_of_valence_states_at_300_K_per_cm3": 1e+20, "valence_top_at": "near k = (0.04, 0.04, 0.5)", "distance_to_the_next_valence_band_eV": 0.0}, "ground_state": {"method": "r²SCAN+rVV10", "program": "dft", "energy_above_hull_meV_per_atom": 63, "magnetic_order": "none"}, "run_times": {"this_property": ["r²SCAN+rVV10 single point with band energies, 5 runs (4 atoms, 75 k-points): from 10 s (bands at 249 k-points) to 32 s (bands at 232 k-points) on 4 vCPUs (Intel Xeon), summing to 81 s.", "r²SCAN+rVV10 single point with band energies, 2 runs (4 atoms, 75 k-points, bands at 320 k-points): 10 to 18 s each on 16 vCPUs (Intel Xeon).", "BoltzTraP2, band interpolation and Boltzmann transport (4 atoms, 4 bands, 711 irreducible k-points): 31 s on 4 vCPUs (AMD EPYC).", "Together these used 15 vCPU-minutes."]}}